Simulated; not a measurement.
{"formula": "La2PdZn7", "space_group": "P-4m2", "property": "optical response and colour of a metal", "method": {"name": "r²SCAN", "program": "dft", "known_error": "In our tests on 21 metals, its reflectance near 633 nm missed the measured one by 4 percentage points in the median, but by 19 to 28 in copper, TiN and AuAl₂, and in an earlier test by 38 in VN."}, "notes": ["The spectrum is that of independent particles, without local fields or spin–orbit coupling. The free electrons' damping isn't calculated, but taken as 0.1 eV. The transitions between bands are smeared by 0.1 eV, and their lifetimes, which would smooth peaks and dips, are left out.", "A reflectance is a flat surface's at normal incidence, and the colour is that of its mirror reflection in daylight. They and ε are means over polarisations. The film is free-standing and has that mean ε, and the sunlight is AM1.5G. The sphere is far smaller than the wavelength, and a value for a range is a mean over photon energy.", "r²SCAN misplaces the f levels of La, so the transitions from or to them are unreliable.", "The lowest plasmon is taken as the first energy at which ε₁ rises through zero with an ε₂ under 2, or under 5 if that zero is sharp. The strongest peak of energy loss can lie far higher. Over 8 eV ε₁ often grazes zero, so the plasmon can be many eV wide, and another zero could have counted. Its energy hasn't been tested against measurement."], "structure": {"cell": {"a": 4.395, "c": 10.011}, "sites": [["La", "2g", 0, 0.5, 0.2457], ["Pd", "1a", 0, 0, 0], ["Zn", "1b", 0.5, 0.5, 0], ["Zn", "1c", 0.5, 0.5, 0.5], ["Zn", "1d", 0, 0, 0.5], ["Zn", "2g", 0, 0.5, 0.6274], ["Zn", "2g", 0, 0.5, 0.8738]], "relaxed_in": "r²SCAN", "starting_structure": "a calculated one from the Alexandria database"}, "values": {"unscreened_plasma_energy_of_free_electrons_eV": 4.33, "least_unscreened_plasma_energy_over_polarisations_eV": 3.6, "polarisation_of_plasmon_and_onset": "across c", "lowest_plasmon_eV": 12.28, "interband_onset_eV": null, "reflectance_percent": {"450 nm": 58, "550 nm": 62, "633 nm": 65, "650 nm": 66}, "permittivity_at_633_nm": {"ε1": -9.1, "ε2": 14}, "interband_ε2": {"0.5 eV": 101, "0.75 eV": 54, "1 eV": 39, "1.25 eV": 30, "1.5 eV": 21, "2 eV": 14, "3 eV": 6.1, "5 eV": 7.7}, "plasmonic_quality_−ε1/ε2_at_633_nm": 0.63, "colour_CIELAB": {"L*": 83, "a*": 0, "b*": 4, "C*": 4}, "sunlight_absorbed_by_an_opaque_piece_percent": 32, "daylight_through_a_10_nm_film_percent": 30, "width_of_hyperbolic_range_eV": 0.0, "absorption_of_a_small_sphere_in_water_um2_per_um3": {"400 to 700 nm": 25, "700 to 1350 nm": 4.2}, "mean_interband_ε2_from_800_to_2500_nm": 44}, "ground_state": {"method": "r²SCAN", "program": "dft", "energy_above_hull_meV_per_atom": 31, "magnetic_order": "none"}, "notes_on_the_results": {"notes": ["The free electrons' plasma energy is 4.33 eV (4.7 across c and 3.6 along c). The plasmon is given for light polarised across c, where the crystal conducts best. That polarisation's ε₁ first rises through zero at 3.27 eV, but with an ε₂ of 6.0 that is too damped to count as a plasmon. The lowest zero that is sharp, or has little loss, is the plasmon at 12.28 eV.", "Up to 8 eV, the mean ε₂ of the transitions between bands has a local peak of 9.3 at 4.0 eV. For light polarised across c, the ε₂ of the transitions between bands is already over 1 at 0.3 eV, the lowest energy that is looked at, so no onset is given. A clear window, in which it stays under 1 just above the plasmon, is looked for only where the plasmon lies under 5 eV.", "At 633 nm, depending on the polarisation, it reflects 63% across c and 68% along c, a contrast of 5 points.", "Between 0.5 and 5 eV, a small sphere of it in water absorbs with its most prominent peak at 3.08 eV, where its cross-section for each volume is 57 μm² per μm³ and ε is −2.8 + 5.2i for the polarisation that absorbs most. By 5 eV that cross-section has risen further, to 69. The sphere's plasmon needs ε₁ near −3.5 and a small ε₂.", "From 3.66 eV to 3.86 eV, ε₁ is negative for one polarisation and positive for another, and that is the widest of several such stretches. But to count as hyperbolic it has to be larger in size than ε₂ in both, and no such range is 0.05 eV wide. Within that stretch it comes nearest at 3.80 eV, where ε is 0.19 + 8.7i across c and −1.7 + 9.1i along c."]}, "run_times": {"this_property": ["r²SCAN single point with independent-particle optics (10 atoms, 294 k-points, 147-point k-mesh for the optics, 151 bands, k·p interpolation between the k-points): 2.6 min on 4 vCPUs (Intel Xeon)."]}}